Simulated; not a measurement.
{"formula": "V2Ni9As", "space_group": "P4/mmm", "property": "magnetic ordering temperature, exchange couplings and magnons", "method": {"name": "r²SCAN linear response, with a classical Monte Carlo", "program": "The DFT code and UppASD 6.0.2"}, "notes": ["The spins are turned slightly, with all the electrons free to relax, and the energy is mapped on E = −Σ J e·e over pairs of unit vectors, so a positive J favours parallel spins.", "The Curie–Weiss temperature is much rougher than an ordering temperature, and can have the wrong sign where couplings compete.", "A coupling's neighbours are the number of such pairs that an atom of its first site has, on average.", "An element's sites are numbered as they come in the structure.", "The remaining notes are on the crystal's structure and ground state.", "r²SCAN can give a metal moments that are too large, or that the real one lacks, and can choose the wrong order."], "caution": "Some of these results are doubtful; see the notes after them.", "structure": {"cell": {"a": 3.521, "c": 10.678}, "sites": [["V", "2g", 0, 0, 0.3327], ["Ni", "1c", 0.5, 0.5, 0], ["Ni", "2e", 0, 0.5, 0.5], ["Ni", "2h", 0.5, 0.5, 0.3364], ["Ni", "4i", 0, 0.5, 0.1732], ["As", "1a", 0, 0, 0]], "relaxed_in": "r²SCAN", "starting_structure": "a calculated one from the Alexandria database"}, "values": {"curie_temperature_K": 118, "mean_field_temperature_K": 149, "curie_weiss_temperature_K": 149, "model_keeps_the_order": true, "magnon_bandwidth_meV": 118, "spin_wave_stiffness_meV_Å2": 495, "exchange_stiffness_pJ_per_m": 2.8, "mean_spins_with_what_they_induce_μB": {"V": 0.94}, "chief_couplings": [{"pair": "V–V", "distance_Å": 3.52, "neighbours": 4, "J_meV": -0.64}, {"pair": "V–V", "distance_Å": 3.57, "neighbours": 1, "J_meV": -0.92}, {"pair": "V–V", "distance_Å": 4.98, "neighbours": 4, "J_meV": 5.28}, {"pair": "V–V", "distance_Å": 5.02, "neighbours": 4, "J_meV": 1.55}, {"pair": "V–V", "distance_Å": 7.04, "neighbours": 4, "J_meV": 1.41}, {"pair": "V–V", "distance_Å": 7.1, "neighbours": 1, "J_meV": 0.54}, {"pair": "V–V", "distance_Å": 7.87, "neighbours": 8, "J_meV": 0.27}, {"pair": "V–V", "distance_Å": 10.61, "neighbours": 8, "J_meV": 0.21}]}, "ground_state": {"method": "r²SCAN", "program": "dft", "energy_above_hull_meV_per_atom": 52, "magnetic_order": "ferromagnetic", "kind_of_order_is_decided_in_this_method": false}, "notes_on_the_results": {"notes": ["In this calculation it is a metal. The moments on Ni1 (0.35 μB) and Ni4 (0.11 μB) count as induced, and not as spins. Induced moments are by Hirshfeld's partitioning.", "All of one atom's couplings add up to: V +38.4 meV. The model fades them out between 12 and 24 Å, and each sum is of the faded ones, though the chief couplings are given whole.", "In the model this order is stable against every small turn, so no spiral, canting or other order lies lower.", "Moments this small change their size as they turn, which the model leaves out, so the temperatures may be wrong by a factor of two or more.", "The magnons are from linear spin-wave theory without anisotropy. Their stiffness is the geometric mean of three principal values that run from 230 to 720 meV Å². The higher magnons would be broadened by the electrons' spin flips. The model holds these small moments at a fixed size, so its magnons may be far off.", "The response is on a k-mesh of 980 points, with a smearing of 0.1 eV.", "A metal's distant couplings converge slowly. In our test on 142 metals of up to 16 atoms, by the force theorem, a k-mesh 1.5 times as fine, with the couplings faded out by 36 Å, changed the mean-field temperature by a median 1%. It changed those stiffnesses and magnon speeds that we would give as values by a median 3%, and one in ten by over 14%, and it reversed the order's stability against small turns in 9 of the metals.", "The remaining notes are on the crystal's structure and ground state.", "The magnetic order is undecided, since the lowest states are too close to rank with confidence."]}, "run_times": {"this_property": ["r²SCAN single point (12 atoms, 128 k-points, spin-polarised, light settings): 20 s on 4 vCPUs (Intel Xeon).", "r²SCAN single point with exchange couplings (12 atoms, 980 k-points, spin-polarised): 9.7 min on 16 vCPUs (Intel Xeon).", "UppASD, classical Heisenberg Monte Carlo temperature scan with the model's ground state and spin waves (2 spins and 892 couplings per cell, supercells of some thousands of spins): 6.7 min on 2 vCPUs (AMD EPYC).", "Together these used 2.8 vCPU-hours."]}}